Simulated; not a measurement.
{"formula": "Pd2GeSb", "space_group": "P2_1/c", "property": "Bader charges", "method": {"name": "r²SCAN, with Bader's analysis of the density", "program": "our DFT code", "known_error": "In our tests on over 100 crystals, our DFT code's and VASP's mean charges of an element differed by 0.01 e in the median, and by about 0.3 e at most, in perchlorates, where our DFT code's match a calculation with all the electrons."}, "notes": ["A Bader charge is not an oxidation state: in a salt it's usually smaller, and in an alloy it also counts how the atoms share the space.", "Our own script averages the atoms' charges, and gives any maximum of the density on a bond between two like atoms of a non-metal or metalloid to those atoms.", "Electrons between the atoms, as in an electride, count as an atom's unless the density has a maximum there.", "The values leave out spin–orbit coupling."], "caution": "The crystal's structure or ground state is in some doubt; see the notes after the results.", "values": {"mean_charges_e": {"Pd": -0.37, "Ge": 0.35, "Sb": 0.39}, "mean_basin_volumes_Å3": {"Pd": 17.9, "Ge": 16.1, "Sb": 21.9}}, "structure": {"cell": {"a": 7.714, "b": 6.699, "c": 5.712, "beta": 91}, "sites": [["Pd", "4e", 0.1031, 0.1977, 0.0027], ["Pd", "4e", 0.3491, 0.7264, 0.5147], ["Ge", "4e", 0.118, 0.5725, 0.8044], ["Sb", "4e", 0.3699, 0.0914, 0.7224]], "relaxed_in": "r²SCAN", "starting_structure": "a calculated one from the Alexandria database"}, "ground_state": {"method": "r²SCAN", "program": "our DFT code", "energy_above_hull_meV_per_atom": 46, "magnetic_order": "none"}, "notes_on_the_results": {"notes": ["The remaining notes are on the crystal's structure and ground state.", "Started from a learned potential's guess instead, DFT relaxes the crystal into another form, with space group P2_1/c and 18.76 Å³ per atom, which is 9 meV per atom lower, and which the energy above the hull doesn't count."]}, "run_times": {"this_property": ["Our DFT code, r²SCAN single point with Bader charges (16 atoms, 280 k-points): 42 s on 16 vCPUs (Intel Xeon)."]}}